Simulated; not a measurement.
{"formula": "Ba3(AsO4)2", "space_group": "R-3m", "property": "Bader charges", "method": {"name": "r²SCAN, with Bader's analysis of the density", "program": "our DFT code", "known_error": "In our tests on over 100 crystals, our DFT code's and VASP's mean charges of an element differed by 0.01 e in the median, and by about 0.3 e at most, in perchlorates, where our DFT code's match a calculation with all the electrons."}, "notes": ["A Bader charge is not an oxidation state: in a salt it's usually smaller, and in an alloy it also counts how the atoms share the space.", "Our own script averages the atoms' charges, and gives any maximum of the density on a bond between two like atoms of a non-metal or metalloid to those atoms.", "The remaining notes are on the crystal's structure and ground state.", "The gap in r²SCAN is typically 20 to 30% too narrow, by our tests."], "values": {"mean_charges_e": {"Ba": 1.65, "As": 2.78, "O": -1.31}, "mean_basin_volumes_Å3": {"Ba": 23.0, "As": 7.6, "O": 15.2}}, "structure": {"cell": {"a": 5.783, "c": 21.293}, "sites": [["Ba", "3a", 0, 0, 0], ["Ba", "6c", 0, 0, 0.2061], ["As", "6c", 0, 0, 0.4071], ["O", "6c", 0, 0, 0.3279], ["O", "18h", 0.1595, 0.8405, 0.5659]], "relaxed_in": "r²SCAN", "starting_structure": "a measured one from the Crystallography Open Database"}, "ground_state": {"method": "r²SCAN", "program": "our DFT code", "energy_above_hull_meV_per_atom": 0, "magnetic_order": "none"}, "run_times": {"this_property": ["Our DFT code, r²SCAN single point with Bader charges (13 atoms, 196 k-points): 8 s on 4 vCPUs (AMD EPYC)."]}}